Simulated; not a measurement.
{"formula": "Cs3KV2Br9", "space_group": "C2/m", "property": "magnetic ground state among collinear orders", "method": {"name": "r²SCAN+U+rVV10 (U = 1 eV on V)", "program": "dft", "known_error": "On oxides and halides with a U in our tests, it told rightly whether a magnet has a net moment or is an antiferromagnet in 158 of 184, missed measured ordered moments by 0.3 μB on average, and gave an order to 10 of 11 that really have none. Its competing phases and elements may have used any of our builds. Put on one zero, their energies agreed within 0.13 meV per atom in nine of ten, but about one magnetic run in fifty ended in another state."}, "notes": ["The moments are spins alone, and a site's is that within a sphere whose radius is about 0.4 of its atom's shortest bond.", "A label such as Br1 counts that element's sites, in the structure's order.", "In our tests on five chlorides and bromides, the gap in r²SCAN with a U was up to 1.5 eV too narrow.", "With a U, an order of the d orbitals can distort a crystal far more than it really does."], "caution": "Some of these results are doubtful; see the notes after them.", "values": {"magnetic_order": "antiferromagnetic", "kind_of_order_is_decided_in_this_method": false, "net_moment_μB_per_formula_unit": 0.0, "site_moments_μB": {"V": [2.21, -2.21], "Br1": [0.03, -0.03]}, "list_of_orders": [{"order": "spins opposed in 1/3 of the V–V pairs at 5.37 Å and 2/3 at 8.01 Å", "energy_meV_per_magnetic_atom": -1.6}, {"order": "spins opposed in 1/3 of the V–V pairs at 5.37 Å and 1/3 at 8.01 Å", "energy_meV_per_magnetic_atom": -0.8}, {"order": "the ground state's order (spins opposed in 2/3 of the V–V pairs at 5.37 Å and 1/3 at 8.01 Å)", "energy_meV_per_magnetic_atom": -0.8}, {"order": "spins opposed in 2/3 of the V–V pairs at 5.37 Å and 2/3 at 8.01 Å", "energy_meV_per_magnetic_atom": -0.2}, {"order": "parallel spins", "energy_meV_per_magnetic_atom": 0}, {"order": "spins opposed in all of the V–V pairs at 5.37 Å and none at 8.01 Å", "energy_meV_per_magnetic_atom": 17.9}]}, "structure": {"cell": {"a": 13.258, "b": 7.741, "c": 9.681, "beta": 90.42}, "sites": [["Cs", "2a", 0, 0, 0], ["Cs", "4i", 0.3325, 0, 0.3352], ["K", "2c", 0, 0, 0.5], ["V", "4i", 0.3353, 0, 0.8449], ["Br", "2b", 0, 0.5, 0], ["Br", "4e", 0.25, 0.25, 0], ["Br", "4i", 0.1787, 0, 0.696], ["Br", "8j", 0.0881, 0.2667, 0.3057]], "relaxed_in": "r²SCAN+U+rVV10 (U = 1 eV on V)", "starting_structure": "a calculated one from the Alexandria database"}, "ground_state": {"method": "r²SCAN+U+rVV10", "program": "dft", "energy_above_hull_meV_per_atom": 58}, "notes_on_the_results": {"notes": ["By their coarse meshes of k-points, the list's energies can be several meV off.", "The crystal's relaxation began in space group P-3m1 with 15 atoms in the primitive cell, and didn't keep that symmetry.", "The magnetic order is undecided, since the lowest states are too close to rank with confidence. One of them has a net moment of 5.0 μB per formula unit, and the values are for another. Spins are parallel out to 5.28 Å, and opposed in all of the V–V pairs at 5.40 Å and in all at 7.68 Å. The pairs that Br bridges at over 140° are V–Br–V at 5.28 Å (180°), all parallel; and V–Br–V at 5.40 Å (180°), all opposed.", "This is the lowest state found from 12 collinear starts. The list's distances and energies, per V, are from rougher runs with fewer k-points, on the structure to which parallel spins first relaxed. With the two compared states relaxed and with the full k-points, this state lies 3.7 meV per V below parallel spins. The order that is lowest in the list has no final run to set against this one, so the pattern of the opposed spins is in doubt. The list leaves out further states, from +0.3 up.", "Parallel spins gain 2.2 meV per V when they are relaxed from this order's own structure. The comparison of the orders is with that state, on a finer k-mesh than the other final runs', on whose own mesh it lies 3.7 meV per V above this one.", "The electrons with a U may settle in several states, and this is the lowest that a search found in this cell. The orbitals with a U have less symmetry than the starting structure, and the atoms were free to follow."]}}